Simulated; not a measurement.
{"formula": "C12H12CdN10O2", "space_group": "P2_1/c", "property": "Bader charges", "method": {"name": "r²SCAN+rVV10, with Bader's analysis of the density", "program": "our DFT code", "known_error": "In our tests on over 100 crystals, our DFT code's and VASP's mean charges of an element differed by 0.01 e in the median, and by about 0.3 e at most, in perchlorates, where our DFT code's match a calculation with all the electrons."}, "notes": ["Sites are numbered by element in the order of the structure's list, and are given only where an element's atoms differ by 0.05 e or more.", "A Bader charge is not an oxidation state: in a salt it's usually smaller, and in an alloy it also counts how the atoms share the space.", "Our own script averages the atoms' charges, and gives any maximum of the density on a bond between two like atoms of a non-metal or metalloid to those atoms.", "The remaining notes are on the crystal's structure and ground state.", "The gap in r²SCAN+rVV10 is typically 20 to 30% too narrow, by our tests."], "values": {"mean_charges_e": {"Cd": 1.35, "C": 0.35, "O": -1.27, "N": -0.63, "H": 0.27}, "charges_of_unlike_sites_e": {"C1": 1.04, "C2": 0.54, "C3": 0.52, "C4": 0.02, "C5": -0.01, "C6": 0.01, "N1": -0.18, "N2": -0.14, "N3": -0.77, "N4": -0.74, "N5": -1.33, "H1": 0.63, "H2": 0.62, "H3": 0.09, "H4": 0.1, "H5": 0.1, "H6": 0.09}, "mean_basin_volumes_Å3": {"Cd": 15.1, "C": 9.6, "O": 18.0, "N": 12.8, "H": 4.7}}, "structure": {"cell": {"a": 8.378, "b": 7.865, "c": 12.988, "beta": 124.41}, "sites": [["Cd", "2a", 0, 0, 0], ["C", "4e", 0.2191, 0.0469, 0.3236], ["C", "4e", 0.3367, 0.7173, 0.1434], ["C", "4e", 0.3608, 0.6593, 0.4927], ["C", "4e", 0.3977, 0.1388, 0.3685], ["C", "4e", 0.4745, 0.2514, 0.9704], ["C", "4e", 0.4986, 0.1211, 0.3128], ["O", "4e", 0.1625, 0.2413, 0.5619], ["N", "4e", 0.0161, 0.0658, 0.6819], ["N", "4e", 0.0396, 0.099, 0.7884], ["N", "4e", 0.1063, 0.5294, 0.7119], ["N", "4e", 0.144, 0.0255, 0.3901], ["N", "4e", 0.2689, 0.6709, 0.5497], ["H", "4e", 0.1544, 0.1599, 0.5007], ["H", "4e", 0.1225, 0.177, 0.6089], ["H", "4e", 0.2563, 0.7071, 0.1856], ["H", "4e", 0.3003, 0.5701, 0.4158], ["H", "4e", 0.4044, 0.2346, 0.0187], ["H", "4e", 0.4488, 0.035, 0.2355]], "relaxed_in": "r²SCAN+rVV10", "starting_structure": "a measured one from the Crystallography Open Database"}, "ground_state": {"method": "r²SCAN+rVV10", "program": "our DFT code", "energy_above_hull_meV_per_atom": 224, "magnetic_order": "none"}, "run_times": {"this_property": ["Our DFT code, r²SCAN+rVV10 single point with Bader charges (74 atoms, 60 k-points): 43 s on 16 vCPUs (AMD EPYC)."]}}